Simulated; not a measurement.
{"formula": "FrFeCl3", "space_group": "C2/c", "property": "a calculation that gave no result", "of": {"calculation": "magnetocrystalline anisotropy", "settings": {"functional": "r2SCAN", "self-consistent": false}}, "method": {"name": "magnetocrystalline anisotropy, for the crystal as relaxed in r²SCAN+U+rVV10 (U = 2.5 eV on Fe)", "program": "dft"}, "notes": ["The remaining notes are on the crystal's structure and ground state.", "Nearly all the compounds of Fr from which the hull is built are copies of like elements' compounds, so a missing competing phase is likelier than usual.", "In our tests on five chlorides and bromides, the gap in r²SCAN with a U was up to 1.5 eV too narrow.", "r²SCAN+U+rVV10 can choose the wrong magnetic order, or give one to a crystal that really has none.", "With a U, an order of the d orbitals can distort a crystal far more than it really does."], "structure": {"cell": {"a": 7.277, "b": 12.679, "c": 6.028, "beta": 90.97}, "sites": [["Fr", "4e", 0, 0.3328, 0.25], ["Fe", "4a", 0, 0, 0], ["Cl", "4e", 0, 0.8427, 0.25], ["Cl", "8f", 0.2355, 0.0783, 0.2448]], "relaxed_in": "r²SCAN+U+rVV10 (U = 2.5 eV on Fe)", "starting_structure": "a guess, made by putting other elements into another crystal's structure, with its cell estimated from like compounds, by learned potentials and a fit to DFT's volumes"}, "ground_state": {"method": "r²SCAN+U+rVV10", "program": "dft", "energy_above_hull_meV_per_atom": 0, "magnetic_order": "antiferromagnetic"}, "notes_on_the_results": {"notes": ["The anisotropy is not settled, since the spins' response to spin–orbit coupling comes out unstable. An unstable response may be the method's fault, or the calculated collinear order may be no minimum.", "The remaining notes are on the crystal's structure and ground state.", "The crystal's relaxation began in space group P6_3/mmc with 10 atoms in the primitive cell, and didn't keep that symmetry."]}, "run_times": {"this_calculation": ["r²SCAN single point with force-theorem magnetic anisotropy, stopped by an error, 3 runs (20 atoms, 18 k-points, spin-polarised): 7.6 to 8.6 min each on 16 vCPUs (Intel Xeon), summing to 25 min."]}}